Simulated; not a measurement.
{"step": "Ru(C2H4)Cl(CO)3* → RuCl(CO)3* + C2H4*", "face": "RuAl(100)", "about": "Part of a network of reactions for the thermal atomic layer deposition of RuAl on itself. The slab was cut from the crystal at rev-vdW-DF2's lattice (a = 2.993 Å), and is 8.8 Å thick, with its lowest 57% of atoms held and Al outermost. In rev-vdW-DF2 it had the lowest surface energy of 8 endings of 5 low-index faces that aren't polar, each in its smallest cell, at chemical potentials midway between those of the film's equilibria with its two neighbouring solids. In rev-vdW-DF2's tests of this slab with Cl, CO and an adatom, a finer k-mesh than the energies' moved an energy of adsorption by up to 0.02 eV (0.9%), a wider cell (where the site was the same) by 0.02 eV (0.9%), and more held layers by 0.02 eV (1.2%), where the percentages are of those energies' mean size.", "method": "Plane-wave PAW DFT in our DFT code. rev-vdW-DF2 made the structures and vibrations, from starts that learned potentials proposed, and r²SCAN+rVV10, optB88-vdW and RPBE are single points on those structures. optB88-vdW is close kin to rev-vdW-DF2, so their agreement shows little, and RPBE has no dispersion, so it binds large fragments too weakly. A star marks what is adsorbed. Each fragment is alone in its cell on a clean face, where a film that grows is crowded and rough. Energies are electronic, with no zero-point energy unless they say so. The slab is Al72Ru54, with its lowest 72 atoms held, in a cell of 1.61 nm² by 27.5 Å, with a dipole correction. Its k-mesh is 2×2 shifted for structures and 3×3 for energies, which are extrapolated from a Gaussian smearing of 0.2 eV. Each energy had a search for lower electronic states. rev-vdW-DF2's also tested for a magnet, and the other methods have spin only where it found one. Wavenumbers are with the slab held still, so by the reduced mass the stretch of a bond to one of its atoms is too low, by up to about half where that atom is much the lighter. Reactants and products are each at their lowest found, and apart, from runs that aren't among those timed here. Atoms count as bonded within 1.22 times the sum of their covalent radii plus 0.1 Å, and hollows of different stacking aren't told apart.", "search": "The learned potential PET-MAD began 32 scans, and refined the lowest, which it also tried at 24 other places. Another learned potential climbed from 32 copies of the lowest tops. DFT tried 4 of the lowest paths, and a lower one may exist. Moves between sites and conformers are taken to be faster than the step. One calculator jumped between all these structures, which is the likely cause of any warning on its trajectory's energy.", "known_errors": ["Against 15 barriers of small molecules on Ru, Rh, Ir and NiAl, derived from measurements (three are those of functionals that match molecular beams, one of them RPBE), the mean absolute error was 0.41 eV (46% of the mean size) in rev-vdW-DF2, 0.50 (55%) in r²SCAN+rVV10, 0.35 (39%) in optB88-vdW and 0.16 (18%) in RPBE. On average rev-vdW-DF2 put the 7 from the gas 0.56 eV (77%) too low, the 5 splittings on the surface 0.29 eV (31%) too low and the 3 recombinations 0.28 eV (22%) too high. In rev-vdW-DF2, 29 differences between them of over 0.2 eV (0.87 on average) were 58% off, and 86% had the right sign. So rev-vdW-DF2 missed our pass mark (0.2 eV and 25%, with differences under 50% off and 85% right in sign). RPBE met it. Trends between faces are barely tested. No measured case had a halogen, a precursor or a large ligand, or was on Mo or a silicide.", "In all 26 whole reactions that were checked against tabulated enthalpies (of metal halides, carbonyls and RuO₄), all four methods put the way from the gaseous precursor to the film too far uphill, by a mean 1.6 to 1.9 eV a molecule (47% to 57% of the mean size). Their spread doesn't show this error, and how it's shared among the steps is unknown.", "A random 162 steps were searched again on PET-MAD alone, about three times as hard and from another seed. In rev-vdW-DF2 its top was over 0.1 eV lower (about 14% of a typical barrier) in 24, and that much higher in 11. Only 10 of the lower ones were converged saddles that lead to the products, and those were at most 0.5 eV lower.", "As a test of the program alone, VASP made r²SCAN+rVV10 single points on the same structures for 1099 steps of smaller fragments without spin. Its barriers differed from our DFT code's by a mean 0.004 eV (0.6% of their mean size), and by at most 0.03."], "outcome": "The top is a saddle that was converged on DFT's forces, with a negative curvature along its mode. DFT relaxations from its two sides gave the structures before and after it. Those could stop at 0.05 eV/Å, so either may be a shelf and no true minimum.", "top_above_the_reactants_eV": {"rev-vdW-DF2": 0.72, "r²SCAN+rVV10": 0.97, "optB88-vdW": 0.74, "RPBE": 0.54, "range": "0.43 eV, 58% of their mean size (0.25 eV without RPBE)"}, "reaction_energy_eV": {"rev-vdW-DF2": -0.72, "r²SCAN+rVV10": -0.63, "optB88-vdW": -0.64, "RPBE": -0.78, "range": "0.15 eV, 22% of their mean size (0.09 eV without RPBE)", "signs": "agree"}, "rates": {"about": "By transition-state theory, at kT/h over the highest in free energy of the top and the two sides, with no tunnelling, diffusion or count of equivalent paths. Where two fragments meet, a constant is per site, and is to be multiplied by both coverages. The adsorbate's atoms vibrate harmonically on a rigid slab, with imaginary modes and those under 50 cm⁻¹ raised to that, which understates the entropy of what is loosely bound.", "°C": [200, 300, 400], "forward": {"rev-vdW-DF2_zero_point_change_to_the_top_eV": -0.11, "rev-vdW-DF2_prefactor_over_the_top_at_300_°C_per_s": "7.4e+13", "log10_rate_constant_per_s": {"rev-vdW-DF2": [7.3, 8.5, 9.4], "r²SCAN+rVV10": [4.6, 6.3, 7.5], "optB88-vdW": [7.0, 8.3, 9.2], "RPBE": [9.2, 10.1, 10.7], "range": [4.6, 3.8, 3.2], "range_without_RPBE": [2.7, 2.2, 1.9]}}, "backward": {"rev-vdW-DF2_zero_point_change_to_the_top_eV": -0.02, "rev-vdW-DF2_prefactor_over_the_top_at_300_°C_per_s": "3.7e+13", "log10_rate_constant_per_s": {"rev-vdW-DF2": [-1.6, 1.1, 3.0], "r²SCAN+rVV10": [-3.3, -0.3, 1.8], "optB88-vdW": [-0.9, 1.7, 3.5], "RPBE": [-0.3, 2.2, 3.9], "range": [3.0, 2.5, 2.1], "range_without_RPBE": [2.4, 2.0, 1.7]}}}, "in_rev-vdW-DF2": {"apart": {"Ru(C2H4)Cl(CO)3*": "Ru to 1 Al; O to 1 Al (×2); C to 1 Al; Cl to 1 Al", "RuCl(CO)3*": "Ru to 3 Al and 1 Ru; C to 4 Al and 1 Ru; O to 2 Al; Cl to 1 Al", "C2H4*": "C to 1 Al (×2)"}, "along_the_path": {"before": {"eV_against_the_top_on_the_structures_mesh": -0.54, "parting_Ru1–C5_Å": 2.33, "bonded": "Ru to 3 Al; C to 1 Al (×4); Cl to 1 Al"}, "top": {"eV_against_the_top_on_the_structures_mesh": 0.0, "parting_Ru1–C5_Å": 3.22, "bonded": "Ru to 4 Al; C to 1 Al (×4); Cl to 1 Al"}, "after": {"eV_against_the_top_on_the_structures_mesh": -1.78, "parting_Ru1–C5_Å": 3.69, "bonded": "Ru to 4 Al and 1 Ru; C to 1 Al (×2); Cl to 1 Al"}}, "at_the_top": {"bonds_to_the_slab_Å": {"Ru1–Al(s)": [2.83, 2.85, 2.85, 2.86], "C2–Al(s)": [2.01], "C5–Al(s)": [2.13], "C8–Al(s)": [2.16], "C10–Al(s)": [2.17], "Cl14–Al(s)": [2.29]}, "own_bonds_Å": {"C2–C5": 1.53, "Ru1–C8": 2.01, "C8–O9": 1.18, "Ru1–C10": 1.99, "C10–O11": 1.18, "Ru1–C12": 1.89, "C12–O13": 1.15, "Ru1–Cl14": 2.54}, "bader_charge_e": -3.15, "bader_charges_e": {"Ru1": 0.31, "C2": -0.64, "C5": -0.54, "C8": 0.44, "O9": -1.09, "C10": 0.44, "O11": -1.1, "C12": 0.98, "O13": -1.1, "Cl14": -0.73}, "work_function_eV": {"clean": 3.39, "with_it": 4.61}, "largest_move_of_a_slab_atom_Å": 0.33, "wavenumbers_cm-1": "99i 37 47 51 53 77 84 107 114 145 179 180 185 190 237 331 340 353 362 385 400 425 461 470 489 535 543 572 889 906 958 1078 1167 1360 1364 1743 1771 2007 2812 2882 2928 3008", "structure_Å": "Ru1 0.00 0.00 2.06; C2 -1.63 -3.90 2.18; H3 -2.39 -3.21 2.58; H4 -1.65 -4.79 2.84; C5 -0.26 -3.21 2.21; H6 -0.07 -2.66 3.14; H7 0.56 -3.95 2.12; C8 -1.98 -0.23 2.29; O9 -2.82 -0.38 3.11; C10 1.94 -0.38 2.29; O11 2.77 -0.67 3.09; C12 -0.02 -0.24 3.93; O13 -0.03 -0.36 5.08; Cl14 0.04 2.52 2.36; Al(s) 0.00 2.09 0.12; Al(s) 2.11 -0.09 0.15; Al(s) -2.11 -0.11 0.14; Al(s) -0.01 -2.24 0.32; Al(s) -2.09 -4.29 0.26"}}, "notes": ["Whatever has over nine atoms other than H is in a wider cell than the rest. Each energy is taken against its own cell's clean slab.", "Past the top further bonds part, to give Ru(CO)3* + C2H4* + Cl*, so the path doesn't end at the equation's products, and any backward rate follows only from detailed balance."], "run_times": ["a search for a fragment's poses with the learned potential PET-MAD (140 atoms): 1,817 s on 16 vCPUs (Intel Xeon).", "a search for a step's saddles with the learned potential PET-MAD (140 atoms): 1,827 s on 16 vCPUs (AMD EPYC).", "rev-vdW-DF2 search for a saddle and its ends in our DFT code, with the learned potential PET-MAD choosing the steps, 2 runs (140 atoms): 1,241 to 3,140 s each on 16 vCPUs (AMD EPYC).", "rev-vdW-DF2 relaxation of a slab in our DFT code (126 atoms): 84 s on 16 vCPUs (AMD EPYC).", "rev-vdW-DF2 single point on a slab in our DFT code, with a search for lower electronic states, 3 runs (126 to 140 atoms): 52 to 459 s each on 16 vCPUs (AMD EPYC).", "r²SCAN+rVV10 single point on a slab in our DFT code, with a search for lower electronic states, 2 runs (126 to 140 atoms): 325 to 363 s each on 16 vCPUs (AMD EPYC, Intel Xeon).", "optB88-vdW single point on a slab in our DFT code, with a search for lower electronic states, 2 runs (126 to 140 atoms): 91 to 111 s each on 16 vCPUs (AMD EPYC, Intel Xeon).", "RPBE single point on a slab in our DFT code, with a search for lower electronic states, 2 runs (126 to 140 atoms): 63 s each on 16 vCPUs (AMD EPYC).", "searches for saddles and their ends with a learned potential, and not DFT (140 atoms): 30 s on one shared H100.", "rev-vdW-DF2 force constants of an adsorbate by finite differences in our DFT code, 3 runs (140 atoms): 1,064 to 1,279 s each on 16 vCPUs (AMD EPYC, Intel Xeon)."]}